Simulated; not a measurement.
{"material": "amorphous Sc₀.₇Nb₀.₃O₁.₈ on GaN", "family": "amorphous insulators on GaN and silicon carbide", "design": {"channel": "GaN", "host": "Sc", "guest": "Nb", "share": 0.3, "nitrogen": 0}, "what": "one cell of amorphous Sc₀.₇Nb₀.₃O₁.₈", "formula": "Nb11Sc25O65", "method": "Quenched from the melt with the learned potential PET-MAD, which also gave the vibrations, and relaxed with its cell in r²SCAN (our DFT code). The gap with vibrations is from one snapshot, so its difference from the gap at rest is noisy. A gap is at Γ. It passes over one filled level for every 20 anions, and up to as many empty ones that are spread over fewer than ten atoms. The number of empty levels that are passed over is 2 in r²SCAN, 2 in HSE06, and in dielectric-dependent PBE0 2 at rest and 1 in the snapshot. So those four gaps may not all end on the same level. With 1 empty level passed over in each, and the same filled ones, the gaps would be 3.64, 4.71, 5.30 and 5.16 eV. Our DFT code is version 0.2.0, and VASP is version 6.6.1, in our patched build r10. PET-MAD gives forces in two ways, as the gradient of its energy and by a quicker direct prediction, which needn't agree with it. This cell was quenched with the gradient, and the glasses in the method's own check against measurements with the direct forces. The optical permittivity is from r²SCAN in VASP.", "check_against_measurements": {"summary": "Barriers for holes were compared with 18 photoemission values from three groups, mostly of simple oxides on GaN. A change of insulator within one group's values was 0.63 eV off, against 1.03 eV for predicting no change, but among the metal oxides alone it was hardly better than predicting no change. Barriers for electrons failed the same check (1.6 eV off, no better than no change), and oxynitrides, the interface's own dipole and the other properties are unchecked.", "properties": {"barrier for holes": {"bar": "missed, with an error in a change of 0.63 eV, where 0.5 was allowed and predicting no change gives 1.03", "least_change_taken_as_resolved": "0.65 eV"}}, "failed": {"barrier for electrons": "an error in a change of 1.63 eV, against a bar of 0.50 and 1.60 for predicting no change"}}, "known_limit": "Against 12 measured cases on GaN and SiC, ten of this method's conduction edges were within about 0.8 eV, as often high as low. MgO's was about 3 eV too low, and that of an oxide of Al and Ti 1.5 eV too high. So a change in the barrier for electrons between insulators was no better than predicting none.", "caveats": ["By our own rule, a cell is partly crystallised if its cations' strongest Bragg peak is over half a perfect crystal's. Glassy ones have 0.15 to 0.4 of it, and some lie between.", "The hybrid's gaps of these glasses can miss those of real films by about 2 eV either way. Silica's is 9.9 eV against a measured 8.9 (Afanas'ev and Stesmans, 2000), and MgO's barriers on GaN are 2.3 eV for holes and 0.1 for electrons, against a measured 1.2 and 2.8 (Supardan and colleagues, 2019)."], "quench_ps": 13.8, "partly_crystallised": false, "density_g_cm3": 4.091, "optical_permittivity_zz": 4.333, "gap_ev": {"r2scan": 3.833, "hse06": 4.918, "dielectric_dependent_pbe0": 5.511, "dielectric_dependent_pbe0_with_vibrations": 5.164}, "cations": {"Nb": {"anions_around": 5.909, "median_bond_angstrom": 1.972}, "Sc": {"anions_around": 6.08, "median_bond_angstrom": 2.126}}, "largest_force_left_ev_angstrom": 0.025, "structure_from_learned_potential": {"lattice_angstrom": [[10.902, 0.0, 0.0], [0.0, 10.902, 0.0], [0.0, 0.0, 10.902]], "sites_fractional": [["O", 0.3231, 0.7267, 0.1403], ["Nb", 0.0145, 0.3036, 0.2802], ["Sc", 0.5324, 0.3998, 0.3057], ["Sc", 0.9913, 0.9523, 0.0299], ["O", 0.4547, 0.4307, 0.4728], ["O", 0.9149, 0.3089, 0.1302], ["O", 0.9739, 0.8563, 0.1905], ["Nb", 0.6428, 0.0836, 0.6846], ["Nb", 0.1186, 0.746, 0.206], ["Sc", 0.4311, 0.9872, 0.5443], ["O", 0.6783, 0.8233, 0.8415], ["O", 0.4279, 0.4354, 0.7413], ["Sc", 0.6818, 0.9671, 0.9893], ["Sc", 0.2294, 0.7001, 0.9681], ["O", 0.1488, 0.6252, 0.8083], ["O", 0.9777, 0.4488, 0.8731], ["O", 0.292, 0.8696, 0.5504], ["O", 0.6308, 0.9819, 0.5309], ["Sc", 0.1986, 0.7633, 0.6673], ["O", 0.5661, 0.6553, 0.9823], ["Sc", 0.4581, 0.2163, 0.056], ["Nb", 0.7545, 0.6867, 0.9163], ["O", 0.7127, 0.438, 0.3634], ["O", 0.4619, 0.9019, 0.3656], ["O", 0.6637, 0.3113, 0.1699], ["Sc", 0.8324, 0.732, 0.1951], ["O", 0.3443, 0.5313, 0.9558], ["Sc", 0.6489, 0.8222, 0.4201], ["O", 0.1567, 0.3799, 0.2252], ["Sc", 0.1643, 0.5173, 0.4785], ["O", 0.3694, 0.1374, 0.9158], ["O", 0.8074, 0.8189, 0.0279], ["Sc", 0.2833, 0.2341, 0.2878], ["O", 0.6994, 0.5119, 0.8624], ["O", 0.8045, 0.2923, 0.9092], ["O", 0.1047, 0.1583, 0.3036], ["O", 0.3574, 0.1119, 0.1756], ["Sc", 0.1524, 0.9998, 0.4538], ["O", 0.5955, 0.0939, 0.1085], ["O", 0.0115, 0.1854, 0.7623], ["O", 0.4958, 0.9313, 0.7195], ["O", 0.7199, 0.228, 0.6347], ["Sc", 0.344, 0.7465, 0.4153], ["O", 0.8634, 0.195, 0.3337], ["O", 0.4799, 0.5637, 0.229], ["O", 0.9517, 0.9323, 0.8502], ["Nb", 0.2149, 0.1429, 0.8541], ["O", 0.2185, 0.3341, 0.4666], ["O", 0.3149, 0.7925, 0.8275], ["Nb", 0.7981, 0.4966, 0.4909], ["O", 0.0511, 0.8817, 0.5911], ["O", 0.7961, 0.6656, 0.468], ["Sc", 0.297, 0.5212, 0.1747], ["O", 0.7976, 0.5908, 0.0691], ["O", 0.1688, 0.8433, 0.3489], ["O", 0.2989, 0.1017, 0.4679], ["O", 0.2952, 0.6298, 0.5686], ["O", 0.4867, 0.1485, 0.6362], ["O", 0.9778, 0.4087, 0.4198], ["Sc", 0.9864, 0.268, 0.9475], ["O", 0.5131, 0.6544, 0.7582], ["O", 0.2512, 0.2477, 0.7031], ["O", 0.6717, 0.4861, 0.6071], ["O", 0.5514, 0.3671, 0.9652], ["O", 0.8956, 0.4342, 0.6416], ["Sc", 0.5073, 0.7238, 0.1467], ["Sc", 0.3852, 0.2719, 0.5406], ["Sc", 0.4984, 0.0572, 0.2747], ["Sc", 0.8154, 0.0606, 0.4632], ["O", 0.4707, 0.2203, 0.3671], ["Nb", 0.5027, 0.5096, 0.8836], ["Sc", 0.7435, 0.411, 0.0303], ["O", 0.8345, 0.066, 0.0743], ["Nb", 0.7574, 0.165, 0.1938], ["O", 0.661, 0.7786, 0.2413], ["Nb", 0.4879, 0.8146, 0.8386], ["O", 0.5207, 0.7058, 0.4818], ["O", 0.8404, 0.8913, 0.4149], ["Nb", 0.9888, 0.0111, 0.708], ["O", 0.9836, 0.6646, 0.3004], ["O", 0.0154, 0.1093, 0.5306], ["Sc", 0.7596, 0.3684, 0.7461], ["O", 0.1359, 0.8357, 0.0425], ["O", 0.2311, 0.6105, 0.3312], ["O", 0.3899, 0.351, 0.1768], ["O", 0.1734, 0.3132, 0.9195], ["O", 0.128, 0.4424, 0.6621], ["O", 0.0899, 0.1067, 0.9836], ["Sc", 0.2466, 0.4258, 0.8013], ["O", 0.1768, 0.0062, 0.7539], ["O", 0.6876, 0.0601, 0.3137], ["O", 0.8797, 0.6735, 0.7966], ["Sc", 0.4872, 0.565, 0.5903], ["Sc", 0.0912, 0.2696, 0.599], ["Nb", 0.9991, 0.5527, 0.7451], ["O", 0.1333, 0.603, 0.1002], ["O", 0.045, 0.6429, 0.5773], ["O", 0.51, 0.8809, 0.0002], ["O", 0.6563, 0.0812, 0.8519], ["O", 0.8226, 0.0167, 0.6536], ["Sc", 0.9622, 0.7636, 0.4595]]}, "structure_after_r2scan": {"lattice_angstrom": [[10.896, 0.065, 0.086], [0.065, 10.926, -0.229], [0.086, -0.229, 10.869]], "sites_fractional": [["O", 0.3153, 0.7296, 0.141], ["Nb", 0.0062, 0.3129, 0.2706], ["Sc", 0.5238, 0.4097, 0.3071], ["Sc", 0.9972, 0.9638, 0.0308], ["O", 0.4499, 0.4294, 0.4771], ["O", 0.9085, 0.3162, 0.1231], ["O", 0.9761, 0.8723, 0.1896], ["Nb", 0.6454, 0.0763, 0.6839], ["Nb", 0.1182, 0.7616, 0.2025], ["Sc", 0.4382, 0.97, 0.5471], ["O", 0.6733, 0.8187, 0.8459], ["O", 0.432, 0.4348, 0.7454], ["Sc", 0.6842, 0.9675, 0.9884], ["Sc", 0.227, 0.6996, 0.9655], ["O", 0.1514, 0.6215, 0.8056], ["O", 0.9848, 0.4536, 0.8769], ["O", 0.2966, 0.8571, 0.5511], ["O", 0.6319, 0.9668, 0.5335], ["Sc", 0.2004, 0.7534, 0.668], ["O", 0.5648, 0.6527, 0.9975], ["Sc", 0.4644, 0.2177, 0.0578], ["Nb", 0.7521, 0.6836, 0.9209], ["O", 0.7052, 0.4478, 0.361], ["O", 0.4685, 0.8825, 0.35], ["O", 0.6573, 0.3133, 0.1674], ["Sc", 0.8382, 0.7408, 0.1932], ["O", 0.3395, 0.5318, 0.9602], ["Sc", 0.6536, 0.8082, 0.4237], ["O", 0.1499, 0.3933, 0.2269], ["Sc", 0.1671, 0.5102, 0.4801], ["O", 0.3743, 0.1389, 0.9132], ["O", 0.8053, 0.8215, 0.0288], ["Sc", 0.2749, 0.2445, 0.2777], ["O", 0.6967, 0.5113, 0.8617], ["O", 0.8078, 0.2973, 0.8999], ["O", 0.098, 0.1724, 0.2805], ["O", 0.3575, 0.1159, 0.1707], ["Sc", 0.1695, 0.9803, 0.4729], ["O", 0.5941, 0.0908, 0.1148], ["O", 0.0128, 0.1874, 0.7582], ["O", 0.4963, 0.9328, 0.7263], ["O", 0.7235, 0.2165, 0.6263], ["Sc", 0.3538, 0.7267, 0.409], ["O", 0.8609, 0.2007, 0.3331], ["O", 0.4614, 0.5848, 0.2548], ["O", 0.9521, 0.9398, 0.851], ["Nb", 0.2216, 0.1459, 0.8501], ["O", 0.2193, 0.3217, 0.4608], ["O", 0.3116, 0.7954, 0.8281], ["Nb", 0.7978, 0.4943, 0.489], ["O", 0.0535, 0.873, 0.5952], ["O", 0.794, 0.6642, 0.4829], ["Sc", 0.288, 0.5283, 0.1749], ["O", 0.8026, 0.5925, 0.0666], ["O", 0.1839, 0.8483, 0.3427], ["O", 0.3175, 0.084, 0.4621], ["O", 0.2976, 0.6192, 0.5713], ["O", 0.4925, 0.1422, 0.6306], ["O", 0.9676, 0.4188, 0.4178], ["Sc", 0.9886, 0.2747, 0.9397], ["O", 0.5087, 0.6534, 0.7702], ["O", 0.2576, 0.2459, 0.6979], ["O", 0.6688, 0.4774, 0.6063], ["O", 0.5524, 0.3684, 0.9661], ["O", 0.8905, 0.4341, 0.6456], ["Sc", 0.5012, 0.7381, 0.1594], ["Sc", 0.3912, 0.2624, 0.5323], ["Sc", 0.4881, 0.0557, 0.2785], ["Sc", 0.8199, 0.0593, 0.4583], ["O", 0.4659, 0.2286, 0.357], ["Nb", 0.5019, 0.5115, 0.8917], ["Sc", 0.7434, 0.4116, 0.0289], ["O", 0.8317, 0.0697, 0.0769], ["Nb", 0.7491, 0.1681, 0.1993], ["O", 0.6662, 0.7637, 0.2444], ["Nb", 0.4841, 0.8192, 0.8442], ["O", 0.5218, 0.7066, 0.4985], ["O", 0.8389, 0.8854, 0.4098], ["Nb", 0.9898, 0.0116, 0.708], ["O", 0.9831, 0.6808, 0.2993], ["O", 0.024, 0.0988, 0.5256], ["Sc", 0.7511, 0.3642, 0.7387], ["O", 0.1376, 0.8432, 0.0376], ["O", 0.2236, 0.6085, 0.3377], ["O", 0.3866, 0.3606, 0.1744], ["O", 0.178, 0.3159, 0.9141], ["O", 0.1264, 0.4348, 0.659], ["O", 0.0942, 0.1137, 0.9772], ["Sc", 0.2488, 0.4277, 0.7969], ["O", 0.1803, 0.0131, 0.739], ["O", 0.6806, 0.0691, 0.3226], ["O", 0.8791, 0.6722, 0.8001], ["Sc", 0.4885, 0.5624, 0.5987], ["Sc", 0.0996, 0.2594, 0.5969], ["Nb", 0.9975, 0.5481, 0.7454], ["O", 0.1265, 0.6129, 0.099], ["O", 0.0472, 0.6366, 0.5788], ["O", 0.5065, 0.8842, 0.0073], ["O", 0.6599, 0.0807, 0.8522], ["O", 0.8269, 0.0111, 0.6479], ["Sc", 0.956, 0.7584, 0.4687]]}, "run_times": ["r²SCAN and HSE06 on the channel's crystal in our DFT code (4 atoms): 11 s on 16 vCPUs (Intel Xeon).", "melt and quench of the insulator on the channel with PET-MAD, 10 runs (289 atoms): 1,295 to 3,880 s each on 16 vCPUs (AMD EPYC).", "r²SCAN relaxation of the stack in our DFT code, 10 runs (379 atoms): 426 to 874 s each on 16 vCPUs (AMD EPYC, Intel Xeon).", "melt, quench and vibrations of the glass with PET-MAD, on its energy's gradient, 6 runs (101 atoms): 2,980 to 3,266 s each on 4 vCPUs (AMD EPYC).", "r²SCAN relaxation of the glass in our DFT code, 6 runs (101 atoms): 115 to 374 s each on 16 vCPUs (AMD EPYC, Intel Xeon).", "levels of the glass in our DFT code, once with HSE06 and twice with dielectric-dependent PBE0, 6 runs (101 atoms): 223 to 520 s each on 16 vCPUs (AMD EPYC, Intel Xeon)."]}